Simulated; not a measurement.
{"property": "formation energy and charge levels of a defect in a 2D semiconductor or insulator", "host": "monolayer WSe₂ (2H)", "formula": "WSe2", "defect": "Re on a site of W", "symbol": "Re_W", "series": ["Atoms on a site of W, in monolayer WSe₂, with what is put in changing", "Monolayers with Re on the site of a cation, with the host changing", "Re_W in monolayer WSe₂, with the biaxial strain changing"], "method": "Plane-wave PAW DFT in our DFT code, on a free-standing monolayer that repeats only in its plane, with no symmetry and no vibrations. r²SCAN+rVV10 made 54 rough relaxations in a cell of 48 sites at one k-point, from different sites, remade bonds, random moves and net spins, and from the lowest neutral shapes among 120 relaxations in the learned potential PET-MAD and in another. r²SCAN+rVV10 relaxed the lowest few at each charge in the main cell of 108 sites at Γ, and HSE06, which has no dispersion here, relaxed the lowest few of those, and each charge's shape at the next. r²SCAN+rVV10 also tried HSE06's lowest. rev-vdW-DF2 relaxed only r²SCAN+rVV10's lowest, or failing that HSE06's. Each of these three functionals has its own lattice, which is held. Forces were brought under 0.025 eV/Å. The charges from −2 to +2 were tried. The screened hybrid is a single point on HSE06's structure. It is r²SCAN with a share of exact exchange that follows the sheet's calculated screening, from 6% at short range to 100% at long range. Spin–orbit coupling is only in the values that name it, which are single points with any moment along the normal. Each listed charge's lowest state in the main cell was tested by our DFT code's search for lower electronic states. A charged cell is corrected to a lone defect by our own form of the dielectric-slab correction (after Komsa and others, Phys. Rev. X 4, 031044), with r²SCAN+rVV10's static polarisabilities and the far atoms' potentials. The large cell has 243 sites.", "lab_check_and_known_error": "This kind missed its lab check for levels, sites and ionisation energies, and passed it for the type of doping. The levels were measured by tunnelling in Mo and W dichalcogenides on substrates, while these sheets are free, and are themselves uncertain by 0.1 to 0.35 eV. With spin–orbit shifts added, HSE06's one-electron levels missed 21 measured depths by 0.30 eV on average (14% of the gap, against a mark of 10%), mostly by being shallower, and ordered 87% of clearly different pairs rightly. Its charge transition levels missed 12 by 0.29 eV (15%), the screened hybrid's by 0.27 (14%), and both ordered only 55% rightly. HSE06 had the measured type of doping in 24 of 26 cases, and the site, shape or spin in 10 of 14, some of them measured on thicker crystals, and two hosts' ionisation energies missed by 3% on average. Before doubtful measurements were set aside those were 25 of 29, 10 of 15 and, for three hosts, 6%. No formation energy was checked against a measurement. In r²SCAN+rVV10, and mostly in Mo and W dichalcogenides, a cell about twice as large moved formation energies and levels by 0.02 eV on average (under 1% of the mean energy or gap), though a shallow carrier's can move by 0.2. In that functional VASP repeated 49 formation energies to 0.02 eV on average (0.7% of their mean size), and 99 levels to under 0.01 eV (0.3% of the gap). In 59 cases from across this kind, a search with three times the starts found an HSE06 state that was over 0.1 eV lower (4% of a typical gap) at 10 of 195 charges, by up to 0.85 eV, though at none in a Mo or W dichalcogenide.", "definitions": "A defect counts as named while its guests stay near their sites and no other atom leaves its own by most of a bond. Other defects of the same atoms, such as swaps, weren't searched in full. Charge transition levels are thermodynamic, between the lowest shapes and spins found at each charge, and include the weakly screened energy of charging a sheet in vacuum. Of the band gaps, only the screened hybrid's and G₀W₀'s have that energy too, so a level just beyond another method's edge (a negative depth) can be inside a free sheet's gap. The screened hybrid's depths can be a few tenths of an eV too large, as its gap is mostly wider than G₀W₀'s and lacks spin–orbit coupling. A substrate or a dielectric would narrow the gap, and make donors and acceptors shallower. A carrier spreads over the cell if its mean weight on the outer half of the atoms is over 60% of that on all. A charge that is only such a carrier isn't counted, and a method that doesn't hold a charge has no value for its levels. A defect that is positive at mid-gap acts as a donor, and one that is negative as an acceptor, while a neutral one may still be a deep trap. There two charges are given where a level lies within 0.1 eV, and a neutral defect's spread carrier counts as given up. The screening length is 2π times the in-plane polarisability. One-electron levels are Kohn–Sham eigenvalues above that method's valence band, aligned by the far atoms with no charge correction. They're among the ten bands on either side of the last filled one, less those that spread over the cell. Without spin or spin–orbit coupling each holds two electrons. HSE06's solid reservoirs have r²SCAN+rVV10's cells, which are scaled to its own minimum unless they hold layers, chains or molecules. In a limit that is rich in one of the host's elements, the monolayer sets the other's, and no further compound is considered. A method in which the monolayer is unstable against its elements has no such limits. Heights count from the bent sheet, and nearest atoms are in Å from the defect's middle, with z along the normal. Moments are Hirshfeld's. A small v is a vacancy.", "notes": ["HSE06 suits metals poorly, so its formation energies that rest on metallic Re are less sure, though the levels don't rest on that. In HSE06, r²SCAN+rVV10 and rev-vdW-DF2 that metal has a cohesion of about 6.8, 8.0 and 8.1 eV an atom.", "At the charge +2, r²SCAN+rVV10 didn't hold a further hole at the defect.", "At the charge -2, r²SCAN+rVV10 didn't hold a further electron at the defect.", "In HSE06 the charge -1 is stable over less than 0.15 eV, which is within the method's error."], "host_values": {"lattice_constants_Å": {"HSE06": [3.287], "r²SCAN+rVV10": [3.299], "rev-vdW-DF2": [3.304]}, "bonds_in_HSE06_Å": {"W–Se": [2.52]}, "band_gap_eV": {"HSE06": 2.08, "screened hybrid": 2.58, "r²SCAN+rVV10": 1.7, "rev-vdW-DF2": 1.6, "r²SCAN+rVV10 with spin–orbit coupling": 1.41, "G₀W₀ from r²SCAN, on HSE06's structure": 2.35}, "valence_band_from_the_vacuum_eV": {"HSE06": -5.47, "screened hybrid": -5.77, "r²SCAN+rVV10": -5.34, "rev-vdW-DF2": -5.31, "r²SCAN+rVV10 with spin–orbit coupling": -5.09}, "static_screening_length_in_r²SCAN+rVV10_Å": 44.1, "formation_energy_eV_per_formula_unit": {"HSE06": -1.94, "r²SCAN+rVV10": -1.62, "rev-vdW-DF2": -1.48}}, "formation_energy_when_neutral_eV": {"from hcp Re and bcc W": {"HSE06": 1.5, "r²SCAN+rVV10": 1.55, "rev-vdW-DF2": 1.57, "r²SCAN+rVV10 in the large cell": 1.57}, "on the two limits": "They are lower bounds, since a guest's own compounds with the host's elements may form first, which can raise them by several eV.", "W-rich, with Re from hcp Re": {"HSE06": 1.5, "r²SCAN+rVV10": 1.55, "rev-vdW-DF2": 1.57}, "Se-rich, with Re from hcp Re": {"HSE06": -0.45, "r²SCAN+rVV10": -0.07, "rev-vdW-DF2": 0.09}}, "charge_with_the_Fermi_level_at_mid_gap": {"HSE06": "+1", "screened hybrid": "+1", "r²SCAN+rVV10": "+1", "rev-vdW-DF2": "+1"}, "charges_stable_within_the_gap": {"HSE06": [1, 0, -1], "screened hybrid": [1, 0, -1]}, "charge_transition_levels": [{"transition": "(+1/0)", "from_the_vacuum_eV": {"HSE06": -4.28, "screened hybrid": -4.3, "r²SCAN+rVV10": -4.33, "rev-vdW-DF2": -4.35, "r²SCAN+rVV10 with spin–orbit coupling": -4.34, "r²SCAN+rVV10 in the large cell": -4.32}, "above_the_valence_band_eV": {"HSE06": 1.19, "screened hybrid": 1.46, "r²SCAN+rVV10": 1.02, "rev-vdW-DF2": 0.96, "r²SCAN+rVV10 with spin–orbit coupling": 0.75, "r²SCAN+rVV10 in the large cell": 1.03}, "below_the_conduction_band_eV": {"HSE06": 0.88, "screened hybrid": 1.11, "r²SCAN+rVV10": 0.68, "rev-vdW-DF2": 0.63, "r²SCAN+rVV10 with spin–orbit coupling": 0.66, "r²SCAN+rVV10 in the large cell": 0.67}}, {"transition": "(0/-1)", "from_the_vacuum_eV": {"HSE06": -3.52, "screened hybrid": -3.53, "r²SCAN+rVV10": -3.58, "rev-vdW-DF2": -3.7, "r²SCAN+rVV10 with spin–orbit coupling": -3.59, "r²SCAN+rVV10 in the large cell": -3.57}, "above_the_valence_band_eV": {"HSE06": 1.96, "screened hybrid": 2.24, "r²SCAN+rVV10": 1.77, "rev-vdW-DF2": 1.61, "r²SCAN+rVV10 with spin–orbit coupling": 1.5, "r²SCAN+rVV10 in the large cell": 1.78}, "below_the_conduction_band_eV": {"HSE06": 0.12, "screened hybrid": 0.34, "r²SCAN+rVV10": -0.06, "rev-vdW-DF2": -0.01, "r²SCAN+rVV10 with spin–orbit coupling": -0.09, "r²SCAN+rVV10 in the large cell": -0.08}}], "agreement_of_the_methods": "HSE06, r²SCAN+rVV10 and rev-vdW-DF2 agree on the sign of the formation energy from the elements, and span 0.07 eV, or 4% of the largest. HSE06, screened hybrid, r²SCAN+rVV10 and rev-vdW-DF2 agree on its charge at mid-gap. From the vacuum, the 4 functionals' (+1/0) levels span 0.07 eV, or 3% of HSE06's gap. From the vacuum, the 4 functionals' (0/-1) levels span 0.18 eV, or 9% of HSE06's gap.", "states": [{"charge": 1, "method": "HSE06", "net_spin_μB": 0, "structure": "One Re lies on a site of W, with 6 Se at 2.50 Å and 6 W at 3.28 Å.", "Bader_charges_e": ["Re +0.65"], "one_electron_levels_in_the_gap_eV": {"HSE06": ["1.81: empty, 60% on W, 22% on Se, 18% on Re", "2.05 (×2): empty, 44% on Se, 36% on W, 20% on Re"], "r²SCAN+rVV10 with spin–orbit coupling": ["1.15 (×2): empty", "1.26 (×2): empty"]}, "charge_correction_eV": 0.74, "nearest_atoms": ["Re 0.00 0.00 0.00", "Se -1.63 -0.94 1.65", "Se -1.63 -0.94 -1.65", "Se 0.00 1.88 1.65", "Se 0.00 1.88 -1.65", "Se 1.63 -0.94 1.65", "Se 1.63 -0.94 -1.65", "W -3.28 0.00 0.00", "W -1.64 -2.84 0.00", "W -1.64 2.84 0.00", "W 1.64 2.84 0.00", "W 1.64 -2.84 0.00", "W 3.28 0.00 0.00"]}, {"charge": 0, "method": "HSE06", "net_spin_μB": 1, "structure": "One Re lies 0.18 Å sideways from a site of W, with 6 Se at 2.47 (×2) and 2.52 (×4) Å and 6 W at 3.14 (×2), 3.28 (×2) and 3.50 (×2) Å.", "largest_moments_μB": ["Re 0.49", "W 0.18", "W 0.17"], "Bader_charges_e": ["Re +0.69"], "one_electron_levels_in_the_gap_eV": {"HSE06": ["1.00: up, filled, 44% on W, 32% on Se, 24% on Re", "1.96: down, empty, 63% on W, 23% on Se, 14% on Re"], "r²SCAN+rVV10 with spin–orbit coupling": ["0.86: filled", "1.30: empty", "1.37: empty"]}, "nearest_atoms": ["Re 0.00 0.00 0.00", "Se -1.58 -1.13 1.61", "Se -1.58 -1.13 -1.61", "Se 1.58 -1.13 1.61", "Se 1.58 -1.13 -1.61", "Se 0.00 1.79 1.70", "Se 0.00 1.79 -1.70", "W 1.62 2.69 0.00", "W -1.62 2.69 0.00", "W 3.27 -0.18 0.00", "W -3.27 -0.18 0.00", "W 1.63 -3.10 0.00", "W -1.64 -3.10 0.00"]}, {"charge": -1, "method": "HSE06", "net_spin_μB": 0, "structure": "One Re lies 0.33 Å sideways from a site of W, with 6 Se at 2.44 (×2) and 2.54 (×4) Å and 6 W at 3.00 (×2), 3.27 (×2) and 3.69 (×2) Å.", "Bader_charges_e": ["Re +0.63"], "one_electron_levels_in_the_gap_eV": {"HSE06": ["0.12: filled, 59% on W, 30% on Se, 12% on Re", "1.13: filled, 41% on W, 32% on Se, 27% on Re"], "r²SCAN+rVV10 with spin–orbit coupling": ["0.93 (×2): filled"]}, "charge_correction_eV": 0.75, "nearest_atoms": ["Re 0.00 0.00 0.00", "Se -0.35 1.97 -1.57", "Se -1.88 -0.68 -1.57", "Se -1.88 -0.68 1.57", "Se -0.35 1.97 1.57", "Se 1.47 -0.85 1.76", "Se 1.47 -0.85 -1.76", "W 1.41 -2.65 0.00", "W 3.00 0.10 0.00", "W 1.34 2.98 0.00", "W -1.91 -2.65 0.00", "W -2.06 3.07 0.00", "W -3.69 0.25 0.00"], "next_states_found": [{"higher_by_eV": {"HSE06": 0.23}, "net_spin_μB": 2, "structure": "One Re lies 0.20 Å sideways from a site of W, with 6 Se at 2.50 (×4) and 2.54 (×2) Å and 6 W at 3.12, 3.14, 3.30, 3.36 and 3.54 (×2) Å."}, {"higher_by_eV": {"HSE06": 0.29}, "net_spin_μB": 0, "structure": "One Re lies 0.20 Å sideways from a site of W, with 6 Se at 2.48 (×2), 2.50 (×2) and 2.54 (×2) Å and 6 W at 3.12, 3.15, 3.26, 3.37, 3.53 and 3.55 Å. Its moments are opposed (a broken-symmetry state), so this isn't a true gap between multiplets."}]}], "run_times": ["r²SCAN+rVV10 single point in our DFT code (48 atoms): 18 s on 4 vCPUs (AMD EPYC).", "r²SCAN+rVV10 rough relaxations of the search, up to eight in turn, in our DFT code, 14 runs (48 atoms): 47 to 3,915 s each on 4 vCPUs (AMD EPYC, Intel Xeon).", "relaxations with a learned potential, and not DFT (48 atoms): 12 s on one shared H100.", "relaxations with the learned potential PET-MAD, and not DFT (48 atoms): 114 s on 16 vCPUs (AMD EPYC).", "r²SCAN+rVV10 single point in our DFT code, 5 runs (108 atoms): 35 to 62 s each on 16 vCPUs (AMD EPYC).", "r²SCAN+rVV10 relaxation in our DFT code, 8 runs (108 atoms): 41 to 703 s each on 16 vCPUs (AMD EPYC, Intel Xeon).", "HSE06 single point in our DFT code (108 atoms): 14 s on one H200.", "HSE06 relaxation in our DFT code, 3 runs (108 atoms): 13 to 25 s each on one H100.", "HSE06 relaxation in our DFT code, 5 runs (108 atoms): 15 to 27 s each on one H200.", "HSE06 search for a lower electronic state in our DFT code, 3 runs (108 atoms): 41 to 62 s each on one H200.", "r²SCAN+rVV10 search for a lower electronic state in our DFT code, 3 runs (108 atoms): 146 to 281 s each on 16 vCPUs (AMD EPYC).", "screened hybrid single point in our DFT code (108 atoms): 24 s on one H100.", "screened hybrid single point with a search for a lower electronic state in our DFT code (108 atoms): 46 s on one H100.", "rev-vdW-DF2 single point in our DFT code (108 atoms): 27 s on 16 vCPUs (AMD EPYC).", "rev-vdW-DF2 relaxation with a search for a lower electronic state in our DFT code, 3 runs (108 atoms): 60 to 118 s each on 16 vCPUs (AMD EPYC).", "r²SCAN+rVV10 spin–orbit single point in our DFT code (108 atoms): 14 s on one H100.", "r²SCAN+rVV10 spin–orbit single point with a search for a lower electronic state in our DFT code, 2 runs (108 atoms): 21 to 23 s each on one H200.", "r²SCAN+rVV10 single point in our DFT code (243 atoms): 13 s on one H200.", "r²SCAN+rVV10 relaxation in our DFT code, 3 runs (243 atoms): 20 to 34 s each on one H200.", "screened hybrid single point with a search for a lower electronic state in our DFT code, 2 runs (108 atoms): 55 to 105 s each on one H200.", "r²SCAN+rVV10 spin–orbit single point with a search for a lower electronic state in our DFT code (108 atoms): 35 s on one H100."]}